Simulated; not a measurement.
{"formula": "Na3AsOS3", "space_group": "Cmc2_1", "property": "band gap", "method": {"name": "HSE06, without phonons or spin–orbit coupling, but for the values that name the coupling", "program": "dft", "known_error": "In our tests on 150 semiconductors to which it gave 1 to 4 eV, HSE06 missed the measured gap by 0.3 eV on average, and was up to about 1 eV too narrow in ionic ones."}, "structure": {"cell": {"a": 9.67, "b": 11.794, "c": 5.96}, "sites": [["Na", "4a", 0, 0.1319, 0], ["Na", "8b", 0.2031, 0.3826, 0.0469], ["As", "4a", 0, 0.2963, 0.4419], ["O", "4a", 0, 0.3062, 0.159], ["S", "4a", 0, 0.1151, 0.525], ["S", "8b", 0.1887, 0.3715, 0.5671]], "relaxed_in": "r²SCAN", "starting_structure": "a calculated one from the Open Quantum Materials Database"}, "values": {"band_gap_eV": 3.4, "gap_type": "direct", "valence_top_at": "Γ", "conduction_bottom_at": "Γ", "least_direct_gap_eV": 3.4, "band_gap_with_spin_orbit_eV": 3.4}, "ground_state": {"method": "r²SCAN", "program": "dft", "energy_above_hull_meV_per_atom": 11, "band_gap_eV": 2.67, "magnetic_order": "none"}, "notes_on_the_results": {"notes": ["Spin–orbit coupling doesn't change the gap in r²SCAN on this structure, and so is taken not to change HSE06's."]}, "run_times": {"this_property": ["HSE06 single point with band energies (16 atoms, 36 k-points, bands at 5 k-points): 39 s on 16 vCPUs (Intel Xeon).", "r²SCAN+SOC single point with band energies (16 atoms, 32 k-points, with a search for the band edges over many further k-points): 56 s on 16 vCPUs (Intel Xeon).", "Together these used 25 vCPU-minutes.", "Of these, the runs added for a study of the band edges with spin–orbit coupling (methods run: r²SCAN+SOC) used 15 vCPU-minutes.", "A calculation may also rest on runs that weren't added for it."]}}